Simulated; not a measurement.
{"title": "Diffusion of Si through β-Ta, as an interstitial", "series": ["Guests in β-Ta, between the sites", "Si in elemental metals, between the sites"], "method": "Plane-wave PAW DFT in our DFT code, in a neutral periodic cell of the ideal crystal, of fixed size, at 0 K, with no zero-point energy or spin–orbit coupling. The learned potential PET-OMat-S 1.0 proposed starting structures, and gives none of the values. r²SCAN relaxed them with quicker settings: a 2×2×2 k-mesh, a smearing of 0.2 eV, coarser grids, larger cores for a host's late metals, and plane waves that fade out around 390 eV. r²SCAN's energies are single points at those structures, on a 5×5×5 mesh (interpolated from a coarser one) with that cutoff at 390 eV and a search for lower electronic and magnetic states, and are extrapolated from a smearing of 0.1 eV to none. PBEsol, RPBE and optB86b-vdW gave single points on the coarse mesh, with spin only where r²SCAN has moments and with those structures stretched to each one's own lattice, and take r²SCAN's correction for the mesh. Tantalum has 13 valence electrons.", "search": "The potential found 11 forms and tried 71 paths between them. r²SCAN then made 17 relaxations, screened the saddles that could matter by single points, and made 3 climbing-image elastic bands, from bent starts. No saddle's vibrations were calculated. The search lets the guest push out a host atom that stays near, but adds no other defect to the ideal crystal. This is diffusion through the perfect lattice, while in a real film grain boundaries are often much faster.", "definitions": "The migration barrier is the highest saddle of the lowest path found on which the guest can travel without end, over the defect's lowest form. The highest saddle over the guest's own element is the solution energy plus the barrier. The guest comes from diamond-cubic Si. A relaxation volume is by how much the defect would swell the crystal at a fixed shape (which the bulk modulus also assumes), and directions are on the conventional cell's three axes.", "known_errors": "Against measurements, the main method's activation energies, by the lower of both routes, were 24% off on average (0.28 eV, and at worst 56% too low, for Ni in Zr) for 5 fast diffusers in Ti and Zr. Differences between guests in one host were off by 0.26 eV, which is 26% of their mean size, and 6 of the 6 over 0.3 eV had the right sign. That misses our mark for the values. The barrier wasn't checked apart from the other terms. In tests, a final mesh 1.6 times as dense moved 9 barriers by 0.01 eV on average (0.4% of their size, and 0.03 eV at most), and 21 vacancies' formation energies by 0.03 eV on average (1.4% of their size, and 0.13 eV at most). Cells of twice the size moved 14 barriers by 0.09 eV on average (3.0% of their size, and 0.39 eV at most), and 12 vacancies' formation energies by 0.07 eV on average (2.3% of their size, and 0.29 eV at most). VASP in our DFT code's place moved 7 barriers by 0.01 eV on average (0.3% of their size, and 0.02 eV at most), and 4 vacancies' formation energies by 0.01 eV on average (0.3% of their size, and 0.02 eV at most). The search can miss a lower path or form. Of 53 routes that a test searched again, twice as hard and with other potentials, 4 ended with a saddle or a resting form over 0.1 eV lower, and 2 with one that much higher, by up to 23% of the barrier. ", "host": {"name": "β-Ta", "structure": "σ type (the β phase)", "space_group": "P4_2/mnm (136)", "r²SCAN lattice constants, Å": [10.209, 10.209, 5.304], "r²SCAN bulk modulus, GPa": 203, "supercell": "120 sites, at least 14.44 Å from their images"}, "values": {"migration barrier, eV": {"r²SCAN": 1.2, "PBEsol": 1.23, "RPBE": 1.06, "optB86b-vdW": 1.18}, "solution energy, eV": {"r²SCAN": 1.16, "PBEsol": 1.01, "RPBE": 1.17, "optB86b-vdW": 1.13}, "highest saddle over the guest's own element, eV": {"r²SCAN": 2.36, "PBEsol": 2.24, "RPBE": 2.23, "optB86b-vdW": 2.3}, "highest saddle over the guest on a host's site, eV": {"r²SCAN": 3.72, "PBEsol": 3.74, "RPBE": 3.4, "optB86b-vdW": 3.6}, "directions": "That barrier is for travel in all three dimensions.", "agreement": "r²SCAN, PBEsol, RPBE and optB86b-vdW put the migration barrier from 1.06 to 1.23 eV, a spread of 14% of r²SCAN's value."}, "rates": {"about": "Each is log₁₀ of a rate in s⁻¹, as ν exp(−E/kT) with that functional's energy. ν is 3.3 THz, the frequency in a sine-shaped well of the limiting hop's r²SCAN height, length and mass. That leaves out the entropy and the number of equivalent hops, which can add two or more decades, and an error of 0.1 eV is 0.75 decades at 400 °C.", "one interstitial's passages over the highest saddle": {"100 °C": {"r²SCAN": -3.7, "PBEsol": -4.1, "RPBE": -1.7, "optB86b-vdW": -3.4}, "400 °C": {"r²SCAN": 3.5, "PBEsol": 3.3, "RPBE": 4.6, "optB86b-vdW": 3.7}, "800 °C": {"r²SCAN": 6.9, "PBEsol": 6.8, "RPBE": 7.6, "optB86b-vdW": 7.0}}}, "the lowest form, in r²SCAN": {"form": "The guest lies off the sites, 0.75 Å from the nearest. Empty or shared sites: Ta (0.8 Å from the guest), Ta (3.4 Å from the guest). An atom of Ta (2.5 Å from the guest) lies off the sites, 2.48 Å from an atom of Ta. An atom of Ta (3.9 Å from the guest) lies off the sites, 2.48 Å from an atom of Ta.", "guest's nearest atoms' distances, Å": {"Ta": [2.49, 2.56, 2.56, 2.65, 2.7, 2.7, 2.81, 2.81, 2.83, 3.23]}, "guest's Bader charge, e": -1.39, "guest's Bader volume, Å³": 17.4, "guest's moment, μB": 0.0, "relaxation volume, Å³": 15.2, "atoms around the guest (x y z from it, Å)": "Ta 0.70 -0.70 2.29; Ta 1.19 1.04 -2.02; Ta -1.04 -1.19 -2.02; Ta -1.83 1.83 -0.57; Ta 0.76 2.46 0.82; Ta -2.46 -0.76 0.83; Ta -0.51 -2.66 0.74; Ta 2.66 0.51 0.74; Ta 1.95 -1.95 -0.65; Ta -1.73 1.73 2.11"}, "the highest saddle, in r²SCAN": {"on a hop in which": "the guest moves 4.29 Å", "guest's nearest atoms' distances, Å": {"Ta": [2.32, 2.41, 2.45, 2.46, 2.48, 2.96, 3.02]}, "guest's Bader charge, e": -1.15, "guest's Bader volume, Å³": 16.5, "guest's moment, μB": 0.0, "relaxation volume, Å³": 18.8, "atoms around the guest (x y z from it, Å)": "Ta 1.37 0.47 1.81; Ta 1.24 -0.87 -1.87; Ta -1.59 -1.84 -0.34; Ta -0.96 1.35 -1.81; Ta -1.99 0.94 1.15; Ta 1.51 -2.35 0.98; Ta 0.17 2.83 1.03; Ta 1.75 1.94 -1.55; Ta -1.32 -1.61 2.35"}, "path": {"about": "Energies here are r²SCAN's with the quicker settings, over form A, which is the lowest with the final ones. These hops can be repeated without end, and each round advances the guest by 5.1 Å along [0 1 0] on average.", "forms": {"A": {"energy, eV": 0.0, "form": "The guest lies off the sites, 0.75 Å from the nearest. Empty or shared sites: Ta (0.8 Å from the guest), Ta (3.4 Å from the guest). An atom of Ta (2.5 Å from the guest) lies off the sites, 2.48 Å from an atom of Ta. An atom of Ta (3.9 Å from the guest) lies off the sites, 2.48 Å from an atom of Ta."}, "B": {"energy, eV": -0.01, "form": "The guest lies off the sites, 1.35 Å from the nearest. Empty or shared site: Ta (1.3 Å from the guest). An atom of Ta lies off the sites, 2.33 Å from the guest."}, "C": {"energy, eV": 0.59, "form": "The guest lies off the sites, 1.89 Å from the nearest."}}, "hops": [{"from": "B", "to": "C", "in which": "the guest moves 4.29 Å", "top, eV": 1.19}, {"from": "C", "to": "B", "in which": "the guest moves 4.29 Å", "top, eV": 1.19}]}, "run_times": ["r²SCAN relaxation of the perfect supercell, in our DFT code (120 atoms): 214 s on 16 vCPUs (AMD EPYC).", "r²SCAN single points at the full cutoff, on the fine mesh with a search for lower electronic states, and on the coarse mesh, in our DFT code, 5 runs (120 to 121 atoms): 960 to 1,743 s each on 16 vCPUs (AMD EPYC, Intel Xeon).", "single points in PBEsol, RPBE, optB86b-vdW, in our DFT code, 2 runs (120 to 121 atoms): 271 to 1,536 s each on 8 vCPUs (AMD EPYC, Intel Xeon).", "relaxations of a reference crystal or molecule in each functional, in our DFT code, 6 runs (1 to 30 atoms): 5 to 141 s each on 8 vCPUs (AMD EPYC).", "a search for forms and paths with the learned potential PET-OMat-S 1.0, which only proposes structures (121 atoms): 786 s on 8 vCPUs (Intel Xeon).", "a stretch of the search for the lowest path, which is many r²SCAN relaxations and elastic bands, in our DFT code, 4 runs (121 atoms): 69 to 3,905 s each on 16 vCPUs (AMD EPYC, Intel Xeon)."]}